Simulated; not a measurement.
{"formula": "Ba3FeO5", "space_group": "Pnma", "property": "band gap", "method": {"name": "HSE06, without phonons or spin–orbit coupling", "program": "dft", "known_error": "In our tests on 44 magnetic insulators of 3d metals, HSE06 missed the measured gap, mostly an edge of absorption, by 0.7 eV on average, and was usually too wide."}, "notes": ["Whether the gap is direct is judged in the zone of the magnetic cell, which is twice as large as the crystal's primitive cell and folds its bands.", "HSE06 can hold up moments and open a false gap in a compound that is really a metal, as many with one d electron or a mixed valence are.", "The remaining notes are on the crystal's structure and ground state.", "Another structure of this formula, one from our own calculations in space group I422, lies 15 meV per atom below the crystal.", "A real form can lie above another if it is made at high pressure or temperature. DFT can also misrank two forms, as r²SCAN puts rutile above anatase, and hcp Co above bcc.", "r²SCAN+U can choose the wrong magnetic order, or give one to a crystal that really has none."], "structure": {"cell": {"a": 10.432, "b": 8.344, "c": 7.264}, "sites": [["Ba", "4c", 0.0276, 0.25, 0.1235], ["Ba", "8d", 0.1822, 0.0266, 0.5762], ["Fe", "4c", 0.407, 0.25, 0.8007], ["O", "4c", 0.0032, 0.25, 0.4974], ["O", "4c", 0.2341, 0.25, 0.84], ["O", "4c", 0.2824, 0.25, 0.3387], ["O", "8d", 0.0644, 0.5546, 0.2137]], "relaxed_in": "r²SCAN+U (U = 2.5 eV on Fe)", "starting_structure": "a measured one from the Crystallography Open Database"}, "values": {"band_gap_eV": 1.41, "gap_type": "direct", "least_direct_gap_eV": 1.41, "sizes_of_the_largest_moments_within_atomic_spheres_μB": {"Fe": 2.97, "O": 0.16}}, "ground_state": {"method": "r²SCAN+U", "program": "dft", "energy_above_hull_meV_per_atom": 22, "band_gap_eV": 0.31, "magnetic_order": "antiferromagnetic"}, "run_times": {"this_property": ["HSE06 single point with band energies (72 atoms, 4 k-points, bands at 3 k-points, spin-polarised): 2.2 min on 32 vCPUs (AMD EPYC)."]}}